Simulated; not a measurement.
{"formula": "YPt4Ge12", "space_group": "Im-3", "property": "plasma frequency and Fermi velocity", "method": {"name": "r²SCAN", "program": "The DFT code and BoltzTraP2 26.3.1", "known_error": "In our tests on 28 metals, its plasma frequencies missed the measured ones by 13% in the median and were mostly too high, most of all in the magnets Fe and FeSn, at 1.7 and 2.6 times the measured."}, "notes": ["BoltzTraP2 interpolated the bands from 1956 irreducible k-points. The sums over the Fermi surface are at 300 K, without spin–orbit coupling. The plasma frequency is Drude's, unscreened. All electrons are taken to have one mean free path λ, which isn't calculated. Correlations that make electrons heavier are left out."], "values": {"plasma_frequency_eV": 3.6, "rms_fermi_velocity_1e5_m_per_s": 4.08, "resistivity_times_mean_free_path_1e-16_ohm_m2": 17.8}, "structure": {"cell": {"a": 8.632}, "sites": [["Y", "2a", 0, 0, 0], ["Pt", "8c", 0.25, 0.25, 0.25], ["Ge", "24g", 0, 0.1497, 0.3536]], "relaxed_in": "r²SCAN", "starting_structure": "a calculated one from the Alexandria database"}, "ground_state": {"method": "r²SCAN", "program": "dft", "energy_above_hull_meV_per_atom": 57, "magnetic_order": "none"}, "notes_on_the_results": {"notes": ["On their own k-mesh, these sums have 0.56 states per eV and atom at the Fermi level."]}, "run_times": {"this_property": ["r²SCAN single point with band energies, 12 runs (17 atoms, 6×6×6 k-mesh): from 5 s (bands at 23 k-points) to 1.9 min (bands at 978 k-points) on 16 vCPUs, summing to 10 min.", "BoltzTraP2, band interpolation and Boltzmann transport, 6 runs (17 atoms): from 3 s (6 bands, 23 irreducible k-points) to 30 s (7 bands, 1,956 irreducible k-points) on 4 vCPUs (AMD EPYC), summing to 53 s.", "Together these used 2.8 vCPU-hours."]}}